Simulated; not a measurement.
{"material": "amorphous SiO₂/largely crystalline HfO₂ with an oxide layer of 75% Ti and 25% Te", "family": "dipole layers between amorphous silica and largely crystalline hafnia", "design": {"dopant": "Ti", "codopant": "Te", "share": 25}, "added_cations_1e14_per_cm2": {"Te": 1.81, "Ti": 5.44}, "method": "Learned potentials made this structure. NEP89 quenched the two films, and PET-MAD relaxed them, and then, with every mass set to 25 u, melted the middle of the stack at 5000 K, held it at 3200 K for 4.5 ps, cooled it to 1400 K in 9 ps and then to 100 K, and relaxed it. r²SCAN at 500 eV (PAW, Γ point, dipole correction) then relaxed it for up to 12 steps, towards 0.12 eV/Å. Atoms tagged 0 stayed where the potentials put them, and those tagged 2 moved as one body. The undoped stacks' and crystalline oxides' values were calculated beforehand in the DFT code, with the same PAW files. A threshold shift is the vacuum step of a blank, which is the same stack with a layer of HfO₂, less this stack's.", "check_against_measurements": "This method missed its check: for six elements, differences between mean shifts were 0.32 V off, where 0.25 was allowed and predicting no change gives 0.44. That supports a large change's direction, and not its size. The other quantities are unchecked. No measured shift was compared for Te. Measured with Ti alone, in other stacks: about +0.25 V for 1 nm of its oxide (Maeng et al., Applied Physics Letters 96, 082905, 2010).", "limits": "There is no silicon channel, gate metal or fixed charge, and the layer was put at the interface by hand. The potentials have no explicit long-range electrostatics. PET-MAD's energies favour large dipoles more than r²SCAN's do, so it probably exaggerates differences between layers. The slab's free faces can set its gap. The melt's height is fixed by an assumed volume for each oxide, which the added thickness mostly repeats.", "note": "This is one small glass. Its step scatters from glass to glass by 0.6 to 1.2 V, depending on the layer, so only the mean of many is a prediction. A state's shares are as the DFT code divides it among the atoms, and another division would give other shares.", "zero_of_the_shifts": "The blank only adds HfO₂ to HfO₂, which should shift nothing, yet its vacuum step lies 0.26 ± 0.05 V from that of the stack with no layer, for an unknown cause. So the zero of these shifts is unsure by about that much, and those from the blank were mostly more negative than the measured ones.", "threshold_shift_of_all_cells_V": {"mean": -0.373, "standard_error": 0.063, "cells": 126, "mean_from_the_stack_with_no_layer": -0.104}, "r2SCAN": {"vacuum_step_hafnia_less_silica_eV": -0.402, "slab_gap_eV": 3.028, "highest_filled_state_shares": {"Si": 0.0, "O": 0.95, "Hf": 0.05, "Te": 0.0, "Ti": 0.0}, "lowest_empty_state_shares": {"Si": 0.01, "O": 0.2, "Hf": 0.0, "Te": 0.02, "Ti": 0.77}, "threshold_shift_V": -0.219, "largest_force_left_eV_per_angstrom": 0.104, "dopants": {"Te": {"effective_coordination_number": 3.09, "oxygen_bond_angstrom": 1.915, "share_of_its_oxygens_on_Si": 0.57, "share_of_its_oxygens_on_Hf": 0.29}, "Ti": {"effective_coordination_number": 4.39, "oxygen_bond_angstrom": 1.88, "share_of_its_oxygens_on_Si": 0.33, "share_of_its_oxygens_on_Hf": 0.38}}, "Si_O_Si_bridges": 43, "oxygens_on_one_Si": 10, "O_O_bonds": 0}, "structure_from_the_learned_potentials": {"cell_angstrom": [10.5, 10.5, 29.0], "elements": "Si O O Si Si O O O O Si O O O Si O Si O Si O O O O Si O Si Si Si Si O O Si O O O Si Si Si Si O O O O Si O O O Si O O O O O O O O Si O O O O O O O O O Si O Si O Si O Si O O O Hf O O Hf O Hf Hf Hf O O Hf Hf O Hf O O O Hf O Hf O O O O O Hf Hf O O Hf O Hf O O O O O O Hf Hf O O Hf O O O O O Hf O Hf O O O Hf O Hf O O O Hf Hf O O Hf O O O O O Te O O O O O O O Ti O Ti Ti Te O O O O Ti Ti O O O Ti", "tags": "011110101110101011011100011100110011010010000101001111111101111000100001212211212121211222211211112122212211112111122122121122222212211212112121111111111111111111111111", "positions_angstrom": [[6.169, 8.598, 8.485], [0.758, 0.298, 11.515], [9.37, 3.03, 9.872], [10.017, 10.046, 10.83], [5.854, 4.556, 11.811], [3.147, 6.063, 6.726], [2.802, 5.453, 11.452], [7.966, 6.501, 5.982], [5.417, 8.063, 9.842], [8.195, 8.161, 12.16], [0.28, 5.797, 18.303], [3.481, 0.656, 8.146], [4.647, 3.649, 11.268], [1.668, 5.991, 7.416], [6.608, 8.637, 12.162], [1.436, 3.488, 6.117], [1.904, 9.226, 13.521], [1.618, 1.458, 12.28], [7.749, 8.847, 8.676], [3.579, 4.346, 13.845], [5.104, 1.281, 10.132], [1.864, 7.774, 11.287], [9.06, 3.06, 6.462], [9.16, 4.525, 7.107], [2.323, 1.757, 8.333], [8.441, 3.263, 11.215], [8.101, 2.926, 16.547], [1.754, 6.346, 10.506], [2.502, 4.258, 5.104], [5.231, 5.897, 5.326], [8.898, 7.911, 9.362], [7.128, 4.166, 10.894], [0.892, 1.212, 8.855], [1.892, 6.64, 8.896], [5.424, 7.763, 11.419], [0.325, 4.357, 12.038], [6.396, 6.218, 6.47], [2.657, 8.159, 12.67], [6.425, 4.864, 7.407], [9.197, 1.808, 7.496], [8.728, 8.788, 15.919], [5.918, 7.503, 7.326], [6.14, 3.351, 6.83], [2.119, 2.193, 6.781], [5.834, 2.175, 7.9], [2.997, 2.806, 9.399], [3.899, 4.96, 5.753], [1.867, 1.29, 13.844], [10.445, 3.09, 5.522], [4.702, 3.563, 6.081], [4.219, 8.554, 12.227], [3.097, 1.453, 11.643], [0.434, 5.441, 10.808], [6.17, 4.131, 13.38], [5.542, 6.171, 11.725], [3.973, 2.335, 10.65], [1.06, 4.992, 13.395], [9.187, 0.543, 9.865], [7.493, 2.953, 5.948], [9.001, 4.327, 16.479], [8.318, 7.301, 10.78], [10.218, 8.758, 9.81], [0.992, 2.908, 11.836], [9.209, 6.753, 8.314], [0.376, 6.528, 6.495], [5.028, 0.92, 8.564], [9.111, 9.472, 12.056], [9.854, 1.72, 8.978], [5.696, 10.062, 8.064], [9.309, 6.097, 6.865], [1.32, 4.409, 7.477], [2.661, 5.393, 13.102], [7.303, 10.119, 22.078], [7.216, 8.596, 18.308], [2.049, 2.384, 23.844], [5.554, 3.755, 22.369], [2.022, 6.185, 20.013], [9.054, 6.236, 20.076], [3.805, 6.339, 23.472], [1.949, 8.742, 19.984], [2.053, 3.754, 22.371], [5.591, 9.931, 18.76], [9.052, 9.005, 22.371], [5.578, 0.935, 20.201], [5.556, 5.194, 23.895], [7.283, 2.043, 19.775], [0.303, 7.332, 19.735], [7.302, 7.593, 21.887], [0.305, 6.34, 23.472], [0.3, 7.592, 21.887], [9.053, 7.635, 23.845], [10.471, 6.707, 15.502], [2.36, 10.088, 18.202], [5.555, 10.444, 23.894], [2.071, 4.686, 18.517], [0.194, 10.342, 15.385], [9.078, 8.788, 20.206], [8.959, 3.479, 20.191], [2.05, 7.634, 23.847], [5.47, 4.843, 16.168], [2.052, 9.004, 22.373], [7.305, 6.34, 23.471], [3.798, 7.592, 21.888], [0.35, 3.225, 18.25], [0.303, 1.091, 23.469], [0.303, 10.118, 22.081], [0.377, 1.951, 19.76], [5.558, 8.687, 20.322], [10.325, 8.377, 17.971], [3.816, 3.428, 18.253], [0.299, 2.342, 21.885], [3.744, 5.922, 18.21], [1.802, 4.714, 16.407], [9.094, 4.757, 18.626], [7.266, 7.242, 19.787], [9.053, 10.443, 23.895], [3.796, 2.342, 21.886], [5.437, 4.796, 18.419], [0.305, 4.869, 22.082], [2.054, 10.443, 23.895], [2.068, 3.454, 20.229], [5.55, 2.385, 23.84], [4.08, 0.692, 18.209], [3.73, 7.321, 19.738], [2.056, 5.192, 23.896], [3.804, 1.091, 23.47], [9.05, 2.385, 23.841], [3.803, 4.868, 22.081], [5.551, 7.635, 23.843], [9.053, 3.756, 22.369], [7.202, 0.578, 18.304], [7.304, 1.092, 23.468], [3.802, 10.118, 22.081], [9.055, 0.951, 19.967], [2.162, 1.021, 16.532], [5.552, 9.006, 22.37], [3.859, 2.092, 19.747], [7.299, 2.344, 21.884], [5.652, 3.506, 20.105], [8.924, 9.96, 18.542], [9.054, 5.194, 23.895], [3.953, 8.706, 18.289], [7.304, 4.871, 22.079], [0.294, 0.419, 18.178], [4.173, 10.116, 14.873], [7.734, 7.329, 15.311], [8.446, 7.276, 13.479], [0.199, 2.923, 15.176], [7.312, 10.413, 14.293], [8.087, 1.932, 12.053], [2.895, 6.874, 13.637], [2.147, 0.944, 19.822], [9.26, 4.197, 12.286], [0.177, 8.392, 16.138], [7.125, 2.674, 15.251], [2.29, 10.363, 15.003], [0.331, 4.724, 15.549], [5.026, 3.57, 14.915], [5.563, 1.118, 13.145], [8.97, 1.592, 16.743], [5.489, 6.202, 19.953], [7.317, 5.765, 18.295], [5.593, 9.772, 13.875], [0.301, 1.43, 16.276], [1.959, 8.927, 16.411], [7.289, 3.221, 17.97], [6.113, 8.169, 14.854], [7.194, 1.543, 13.624]]}, "structure_after_r2SCAN": {"cell_angstrom": [10.5, 10.5, 29.0], "elements": "Si O O Si Si O O O O Si O O O Si O Si O Si O O O O Si O Si Si Si Si O O Si O O O Si Si Si Si O O O O Si O O O Si O O O O O O O O Si O O O O O O O O O Si O Si O Si O Si O O O Hf O O Hf O Hf Hf Hf O O Hf Hf O Hf O O O Hf O Hf O O O O O Hf Hf O O Hf O Hf O O O O O O Hf Hf O O Hf O O O O O Hf O Hf O O O Hf O Hf O O O Hf Hf O O Hf O O O O O Te O O O O O O O Ti O Ti Ti Te O O O O Ti Ti O O O Ti", "tags": "011110101110101011011100011100110011010010000101001111111101111000100001212211212121211222211211112122212211112111122122121122222212211212112121111111111111111111111111", "positions_angstrom": [[6.169, 8.598, 8.485], [0.689, 0.362, 11.476], [9.365, 3.061, 9.804], [9.974, 10.059, 10.814], [5.828, 4.594, 11.708], [3.147, 6.063, 6.726], [2.763, 5.481, 11.4], [7.966, 6.501, 5.982], [5.373, 8.08, 9.806], [8.153, 8.182, 12.192], [0.174, 5.645, 17.898], [3.481, 0.656, 8.146], [4.615, 3.694, 11.175], [1.668, 5.991, 7.416], [6.565, 8.656, 12.107], [1.436, 3.488, 6.117], [1.856, 9.313, 13.378], [1.575, 1.535, 12.17], [7.749, 8.847, 8.676], [3.536, 4.378, 13.729], [5.109, 1.303, 10.12], [1.843, 7.813, 11.226], [9.06, 3.06, 6.462], [9.16, 4.525, 7.107], [2.323, 1.757, 8.333], [8.403, 3.311, 11.117], [8.014, 2.863, 16.277], [1.717, 6.376, 10.486], [2.502, 4.258, 5.104], [5.231, 5.897, 5.326], [8.887, 7.901, 9.381], [7.099, 4.22, 10.777], [0.892, 1.212, 8.855], [1.892, 6.64, 8.896], [5.388, 7.78, 11.376], [0.268, 4.401, 11.961], [6.396, 6.218, 6.47], [2.617, 8.199, 12.609], [6.425, 4.864, 7.407], [9.197, 1.808, 7.496], [8.738, 8.98, 15.871], [5.918, 7.503, 7.326], [6.14, 3.351, 6.83], [2.119, 2.193, 6.781], [5.834, 2.175, 7.9], [3.014, 2.85, 9.326], [3.899, 4.96, 5.753], [1.865, 1.439, 13.728], [10.445, 3.09, 5.522], [4.702, 3.563, 6.081], [4.193, 8.573, 12.193], [3.044, 1.463, 11.516], [0.372, 5.508, 10.754], [6.115, 4.161, 13.26], [5.5, 6.198, 11.659], [3.964, 2.365, 10.589], [1.0, 5.045, 13.302], [9.153, 0.541, 9.825], [7.493, 2.953, 5.948], [8.851, 4.288, 16.208], [8.312, 7.307, 10.81], [10.199, 8.767, 9.806], [0.965, 2.977, 11.696], [9.209, 6.753, 8.314], [0.376, 6.528, 6.495], [5.028, 0.92, 8.564], [9.077, 9.488, 12.042], [9.854, 1.72, 8.978], [5.696, 10.062, 8.064], [9.309, 6.097, 6.865], [1.32, 4.409, 7.477], [2.599, 5.437, 13.045], [7.223, 10.013, 21.719], [7.094, 8.386, 17.808], [1.969, 2.278, 23.484], [5.473, 3.649, 22.009], [1.92, 6.081, 19.64], [8.992, 6.126, 19.747], [3.725, 6.233, 23.112], [1.876, 8.641, 19.705], [1.973, 3.648, 22.011], [5.486, 9.812, 18.373], [8.972, 8.9, 22.012], [5.497, 0.804, 19.836], [5.476, 5.088, 23.535], [7.195, 1.881, 19.441], [0.223, 7.208, 19.389], [7.222, 7.488, 21.528], [0.225, 6.234, 23.112], [0.22, 7.486, 21.527], [8.973, 7.529, 23.485], [10.424, 6.773, 15.249], [2.237, 9.961, 17.988], [5.475, 10.338, 23.534], [2.024, 4.58, 18.167], [0.2, 10.425, 15.128], [8.926, 8.669, 19.786], [8.94, 3.338, 19.836], [1.97, 7.528, 23.487], [5.444, 4.783, 15.944], [1.972, 8.898, 22.013], [7.225, 6.234, 23.111], [3.718, 7.486, 21.528], [0.33, 3.041, 17.798], [0.223, 0.985, 23.109], [0.223, 10.012, 21.721], [0.271, 1.844, 19.411], [5.535, 8.586, 19.941], [10.411, 8.305, 17.671], [3.75, 3.312, 17.905], [0.219, 2.236, 21.525], [3.678, 5.808, 17.9], [1.826, 4.716, 16.078], [8.98, 4.658, 18.328], [7.191, 7.156, 19.441], [8.973, 10.338, 23.535], [3.716, 2.236, 21.526], [5.366, 4.685, 18.133], [0.225, 4.764, 21.722], [1.974, 10.337, 23.536], [1.966, 3.357, 19.859], [5.47, 2.279, 23.48], [3.962, 0.556, 17.914], [3.659, 7.199, 19.41], [1.976, 5.086, 23.537], [3.723, 0.985, 23.11], [8.97, 2.279, 23.481], [3.723, 4.763, 21.722], [5.471, 7.529, 23.483], [8.973, 3.65, 22.009], [7.107, 0.429, 17.93], [7.224, 0.986, 23.108], [3.722, 10.012, 21.722], [8.954, 0.828, 19.588], [2.093, 1.082, 16.358], [5.472, 8.9, 22.011], [3.775, 1.98, 19.409], [7.218, 2.238, 21.525], [5.558, 3.378, 19.782], [8.854, 9.856, 18.109], [8.974, 5.088, 23.535], [3.843, 8.574, 17.979], [7.224, 4.765, 21.719], [0.21, 0.32, 17.884], [4.15, 10.211, 14.749], [7.617, 7.515, 15.448], [8.298, 7.382, 13.569], [0.111, 3.01, 14.932], [7.303, 10.349, 14.092], [8.048, 1.948, 11.886], [2.824, 6.918, 13.586], [2.05, 0.849, 19.548], [9.208, 4.218, 12.215], [0.191, 8.464, 15.825], [7.019, 2.596, 15.014], [2.254, 10.485, 14.844], [0.247, 4.797, 15.433], [4.958, 3.518, 14.715], [5.528, 1.098, 12.986], [8.904, 1.546, 16.455], [5.416, 6.097, 19.647], [7.235, 5.66, 18.006], [5.526, 9.778, 13.749], [0.267, 1.552, 16.057], [1.952, 8.956, 16.133], [7.192, 3.112, 17.693], [6.008, 8.307, 14.926], [7.177, 1.474, 13.44]]}, "run_times": ["melt and quench of 2 cells with the learned potential PET-MAD, 64 runs (168 atoms): 2,744 to 5,994 s each on 4 vCPUs (AMD EPYC, Intel Xeon).", "r²SCAN relaxation, 128 runs (168 atoms): 97 to 1,153 s each on 16 vCPUs (AMD EPYC, Intel Xeon).", "HSE06 single point, 4 runs (168 atoms): 422 to 689 s each on 16 vCPUs (AMD EPYC, Intel Xeon)."]}